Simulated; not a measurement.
{"formula": "Hf2IrAl3", "space_group": "P6_3/mmc", "property": "magnetic ground state among collinear orders", "method": {"name": "r²SCAN", "program": "dft", "known_error": "On metals with no moment on V to Ni or in an f shell in our tests, it told rightly whether a magnet has a net moment or is an antiferromagnet in 4 of 7, gave moments to 7 of 18 that have no magnetic order, and made weak magnets' moments several times too large. Its competing phases and elements may have used any of our builds. Put on one zero, their energies agreed within 0.13 meV per atom in nine of ten, but about one magnetic run in fifty ended in another state."}, "notes": ["The moments are spins alone, and a site's is that within a sphere whose radius is about 0.4 of its atom's shortest bond.", "The values with spin–orbit coupling rest on a further run, with no atom moved and the spins started along c. All the others leave it out.", "The polarisation is averaged over about 0.1 eV."], "caution": "Some of these results are doubtful; see the notes after them.", "structure": {"cell": {"a": 5.237, "c": 8.392}, "sites": [["Hf", "4f", "1/3", "2/3", 0.0622], ["Ir", "2a", 0, 0, 0], ["Al", "6h", 0.832, 0.664, 0.25]], "relaxed_in": "r²SCAN", "starting_structure": "a calculated one from the Alexandria database"}, "values": {"magnetic_order": "ferromagnetic", "kind_of_order_is_decided_in_this_method": true, "net_moment_μB_per_formula_unit": 1.19, "magnetisation_T": 0.14, "site_moments_μB": {"Hf": 0.3, "Ir": 0.12}, "spin_polarisation_at_fermi_level_percent": 21, "with_spin_orbit": {"sizes_of_spin_moments_μB": {"Hf": 0.25}, "net_spin_moment_μB_per_formula_unit": 0.95}, "without_it_on_the_same_k_points": {"sizes_of_spin_moments_μB": {"Hf": 0.27}, "net_spin_moment_μB_per_formula_unit": 1.03}, "list_of_orders": [{"order": "parallel spins", "energy_meV_per_magnetic_atom": 0}, {"order": "no moments", "energy_meV_per_magnetic_atom": 21}]}, "ground_state": {"method": "r²SCAN", "program": "dft", "energy_above_hull_meV_per_atom": 0}, "notes_on_the_results": {"notes": ["By their coarse meshes of k-points, the list's energies can be several meV off.", "DFT often gives a metal weak moments that the real one lacks, so this one's may not be real.", "This is the lowest state found from nine collinear starts. The list's distances and energies, per Hf, are from rougher runs with fewer k-points, on the structure relaxed from parallel spins. With the two compared states relaxed and with the full k-points, the best other state lies 18.0 meV per Hf higher."]}}